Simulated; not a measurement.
{"formula": "Ag6Ge2O7", "space_group": "P2_1", "property": "band gap under pressure", "method": {"name": "r²SCAN, from cells of slightly less and more volume with the shape and atoms relaxed, at 0 K", "program": "dft", "known_error": "In our tests of r²SCAN on nine mostly stiff crystals without moments, the gap's dE/d ln V was on average 1.0 eV from the measured one and its dE/dP 7 meV per GPa, though a soft crystal's error per GPa can be many times that."}, "notes": ["The remaining notes are on the crystal's structure and ground state.", "r²SCAN puts Cu's and Ag's filled d levels too high, so such a compound's gap is typically 0.8 to 1.5 eV too narrow, and can close."], "caution": "Some of these results are doubtful; see the notes after them.", "structure": {"cell": {"a": 5.397, "b": 10.104, "c": 15.996, "beta": 89.58}, "sites": [["Ag", "2a", 0.1785, 0, 0.4241], ["Ag", "2a", 0.2716, 0.8096, 0.5844], ["Ag", "2a", 0.2798, 0.5068, 0.178], ["Ag", "2a", 0.2787, 0.0493, 0.2055], ["Ag", "2a", 0.2582, 0.3035, 0.8479], ["Ag", "2a", 0.2795, 0.0194, 0.9234], ["Ag", "2a", 0.2974, 0.8484, 0.0734], ["Ag", "2a", 0.2802, 0.0207, 0.6958], ["Ag", "2a", 0.3023, 0.2921, 0.0511], ["Ag", "2a", 0.2981, 0.3018, 0.3123], ["Ag", "2a", 0.2982, 0.2495, 0.5143], ["Ag", "2a", 0.3089, 0.5159, 0.6735], ["Ge", "2a", 0.2234, 0.7596, 0.8045], ["Ge", "2a", 0.2294, 0.5756, 0.9702], ["Ge", "2a", 0.2446, 0.5551, 0.4351], ["Ge", "2a", 0.289, 0.772, 0.2957], ["O", "2a", 0.0825, 0.8715, 0.2412], ["O", "2a", 0.0907, 0.677, 0.8917], ["O", "2a", 0.107, 0.6891, 0.7137], ["O", "2a", 0.1165, 0.6455, 0.3494], ["O", "2a", 0.1221, 0.6177, 0.528], ["O", "2a", 0.1118, 0.4155, 0.9554], ["O", "2a", 0.1348, 0.6399, 0.0662], ["O", "2a", 0.1286, 0.9262, 0.8119], ["O", "2a", 0.1431, 0.3902, 0.4236], ["O", "2a", 0.4308, 0.0596, 0.5683], ["O", "2a", 0.447, 0.8631, 0.3742], ["O", "2a", 0.4455, 0.0708, 0.0427], ["O", "2a", 0.4497, 0.2494, 0.1895], ["O", "2a", 0.5008, 0.6879, 0.2311]], "relaxed_in": "r²SCAN", "starting_structure": "a calculated one from the Materials Project"}, "values": {"gap_slope_with_pressure_meV_per_GPa": 5.1, "gap_slope_with_log_volume_eV": -0.34, "least_direct_gap_slope_with_log_volume_eV": 0.87, "hydrostatic_bulk_modulus_GPa": 66.7}, "ground_state": {"method": "r²SCAN", "program": "dft", "energy_above_hull_meV_per_atom": 17, "band_gap_eV": 0.28, "magnetic_order": "none"}, "notes_on_the_results": {"notes": ["With 1% less and more volume (steps of 0.01 in ln V), and the shape and atoms relaxed, the pressure changes by +0.68 and −0.66 GPa, which is a bulk modulus of 66.7 GPa. Each 1% of volume changes a by 0.40%, b by 0.17% and c by 0.42%, and the angles too.", "The r²SCAN gap changes by +3 meV when squeezed and by −4 meV when stretched, so dE/d ln V is −0.34 eV and dE/dP is 5.1 meV per GPa.", "The least direct gap changes by −9 meV when squeezed and by +8 meV when stretched, so its dE/d ln V is 0.87 eV and its dE/dP is −13.0 meV per GPa.", "A slope of under 1 eV in the volume is within the method's error, so even its sign is unsure."]}, "run_times": {"this_property": ["r²SCAN relaxation in a fixed cell, 9 runs (60 atoms, 48 k-points): from 2.0 min (2 steps) to 8.3 min (7 steps) on 16 vCPUs (Intel Xeon), summing to 45 min.", "r²SCAN single point with band energies, 3 runs (60 atoms, 30 k-points, bands at 84 k-points): 2.0 to 4.9 min each on 16 vCPUs (Intel Xeon), summing to 9.7 min.", "Together these used 15 vCPU-hours."]}}